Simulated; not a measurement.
{"formula": "CsMnBr3", "space_group": "P6_3/mmc", "property": "relaxed structure and ground state", "method": {"name": "rVV10", "program": "VASP 6.6.1", "in_general": "The crystal is relaxed with density functional theory in VASP, a plane-wave PAW code, using rVV10, a nonlocal van der Waals functional, with spin. DFT starts from a learned potential's guess (PET-MAD or PET-OMat) where that lies near the starting structure, and from the starting structure too where the guess goes far. A few collinear magnetic orders are tried wherever a moment survives, and the relaxation keeps the starting symmetry unless such an order lowers it. All this is at 0 K, for perfectly ordered crystals, without zero-point energy, spin–orbit coupling or a Hubbard U. VASP gives the energies, forces and stresses, and our own optimiser moves the atoms and the cell, with the stress corrected for the finite cutoff.", "caveats": ["This functional's exchange is a GGA's, which makes a magnetic insulator's gap far too narrow, or closes it. In our test rev-vdW-DF2 gave NiCl₂ 1.0 eV, where HSE06 gave 4.2."]}, "notes": ["This functional's exchange is a GGA's, which makes a magnetic insulator's gap far too narrow, or closes it. In our test rev-vdW-DF2 gave NiCl₂ 1.0 eV, where HSE06 gave 4.2."], "structure": {"cell": {"a": 7.581, "c": 6.407}, "sites": [["Cs", "2c", "1/3", "2/3", 0.25], ["Mn", "2a", 0, 0, 0], ["Br", "6h", 0.8345, 0.669, 0.25]], "relaxed_in": "rVV10", "starting_structure": "a measured one from the Crystallography Open Database", "before_relaxation": {"space_group": "P6_3/mmc", "cell": {"a": 7.618, "c": 6.519}, "sites": [["Cs", "2c", "1/3", "2/3", 0.25], ["Mn", "2a", 0, 0, 0], ["Br", "6h", 0.847, 0.694, 0.25]]}}, "values": {"volume_Å3_per_atom": 31.89, "density_g_per_cm3": 4.45, "formation_energy_eV_per_atom": -1.249, "band_gap_eV": 1.88, "least_direct_gap_eV": 1.88, "magnetic_order": "antiferromagnetic", "net_spin_moment_μB_per_formula_unit": 0.0, "largest_atomic_spin_moment_μB": 4.34}, "measured": ["Measured at an unlisted temperature: a = 7.618 Å and c = 6.519 Å (Seifert and Dau, Zeitschrift für anorganische und allgemeine Chemie 391, 302, 1972; COD 1532232). The relaxed volume is 2.7% smaller. In the measured cell, the relaxed fractional coordinates put every atom within 0.17 Å of its measured place."], "notes_on_the_results": {"notes": ["Relaxed CsMnBr₃: space group P6_3/mmc, 10 atoms in the primitive cell, 31.89 Å³ per atom, 4.45 g/cm³", "Neighbours: Cs has 12 Br (6 at 3.79 and 6 at 3.89 Å) [CsBr₁₂ anticuboctahedron]. Mn has 6 Br at 2.70 Å [MnBr₆ octahedron]. Br has 2 Mn at 2.70 Å (73° apart) and 4 Cs (2 at 3.79 and 2 at 3.89 Å). The shortest Mn–Mn distance is 3.20 Å.", "Formation energy: −1.249 eV per atom, from bcc Cs (space group Im-3m), antiferromagnetic γ-Mn (space group I4/mmm, not its usual form) and solid Br₂ (space group Cmce).", "Magnetism: antiferromagnetic, with no net moment. Spins are opposed in all of the Mn–Mn pairs at 3.20 Å. The spins form alternating (001) layers, 3.2 Å apart. The moments within atomic spheres, whose radii are about 0.4 of each atom's shortest bond and so grow with it, are Mn ±4.34 μB.", "No state is clearly lower than this one, of those found from six collinear starts. On the structure relaxed from parallel spins, rougher runs with fewer k-points give the states these energies in meV per Mn, by the share of Mn–Mn pairs that are opposed: all at 3.24 Å and 2/3 at 7.58 Å, −63; this order (all at 3.24 Å and none at 7.58 Å), −62; half at 3.24 Å and 2/3 at 7.58 Å, −36; half at 3.24 Å and none at 7.58 Å, −33; parallel, 0. With each relaxed and with the full k-points, this state lies 65 meV per Mn below parallel spins. The list leaves out further states, from −5.0 up.", "Band gap (rVV10): 1.88 eV, direct, at A. The valence bands are as high at a point near k = (0.17, 0, 0.36), to within 0.01 eV. Here k is in the reciprocal axes of the conventional cell."]}, "run_times": {"this_calculation": ["VASP, rVV10 single point, 7 runs (10 atoms, spin-polarised): from 58 s (36 k-points, light settings) to 2.5 min (96 k-points) on 16 vCPUs, summing to 12 min.", "VASP, rVV10 single point, 5 runs (20 atoms, spin-polarised): from 77 s (18 k-points, light settings) to 6.1 min (40 k-points) on 32 vCPUs, summing to 16 min.", "The learned potential PET-OMat, finite-difference Hessian to precondition DFT's relaxation, 4 runs: from 9 s (10 atoms) to 10 s (20 atoms) on 4 vCPUs (Intel Xeon), summing to 37 s.", "VASP, rVV10 relaxation, 3 runs (10 atoms, spin-polarised): from 2.2 min (36 k-points, 3 steps) to 7.7 min (3×3×3 k-mesh, 5 steps) on 16 vCPUs, summing to 13 min.", "VASP, rVV10 relaxation (20 atoms, 8 k-points, spin-polarised, 3 steps): 4.7 min on 32 vCPUs (Intel Xeon).", "VASP, rVV10 single point with band energies (10 atoms, 80 k-points, bands at 107 k-points, spin-polarised): 6.9 min on 16 vCPUs (AMD EPYC).", "Together these used 20 vCPU-hours."]}}